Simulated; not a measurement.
{"formula": "EuFe4Al8", "space_group": "I4/mmm", "property": "Mössbauer parameters", "of": {"nucleus": "151Eu"}, "method": {"name": "r²SCAN", "program": "dft", "known_error": "In our tests its isomer shifts missed 26 measured ones by 1.3 mm/s on average, of a range of 14."}, "notes": ["The parameters are for atoms at rest. Velocities are for the γ ray of 21.54 keV. The coupling is eQVzz, for the ground level's tabulated quadrupole moment Q of +903 mb (Stone, IAEA, INDC(NDS)-0833, 2021).", "The isomer shift is against EuF₃, from the density at the nucleus by a straight line that is fitted to the measured shifts of 26 sites. It spreads the shifts of Eu(II) about half as widely again as they are measured. For Eu(III) it has held only in oxides and a fluoride. Beside Cl and Br, r²SCAN left that ion partly divalent, and its shift 4 mm/s too low. We haven't compared this nucleus's calculated couplings with measured ones.", "Spin–orbit coupling is left out, which can move the gradients at and beside Eu. In our tests it moved some heavy elements' by next to nothing, and Bi's in Bi₂Se₃ by over half.", "The gradients are those of the magnetic state, whose order, uneven filling of the orbitals or slight distortion can give a site a gradient or an asymmetry that the structure's symmetry forbids.", "In a metal, Eu that is really trivalent or of intermediate valence can come out too nearly divalent, with a shift that is several mm/s too low.", "The remaining notes are on the crystal's structure and ground state.", "r²SCAN puts Eu's filled 4f levels too high, which narrows the gap of a compound of divalent Eu or closes it, and its volume can be 5% too small. It also binds trivalent Eu too weakly, by about 0.6 eV for each Eu atom beyond its usual error, in our test against measurement.", "r²SCAN can give a metal moments that are too large, or that the real one lacks, and can choose the wrong order."], "structure": {"cell": {"a": 8.8, "c": 5.015}, "sites": [["Eu", "2a", 0, 0, 0], ["Fe", "8f", 0.25, 0.25, 0.25], ["Al", "8i", 0.3421, 0, 0], ["Al", "8j", 0.2747, 0.5, 0]], "relaxed_in": "r²SCAN", "starting_structure": "a calculated one from the Materials Project"}, "values": {"sites": {"Eu": {"isomer_shift_mm_per_s": -5.2, "quadrupole_coupling_mm_per_s": 13.37, "Vzz_1e21_V_per_m2": 10.6, "asymmetry": 0, "Vzz_axis": "along c"}}}, "ground_state": {"method": "r²SCAN", "program": "dft", "energy_above_hull_meV_per_atom": 0, "magnetic_order": "ferrimagnetic"}, "notes_on_the_results": {"notes": ["No hyperfine field is given, since in our tests at Eu and Gd its contact part was 3 to 8 times the whole measured field."]}, "run_times": {"this_property": ["r²SCAN single point with electric field gradients, 2 runs (13 atoms, spin-polarised): 30 s (500 k-points) and 45 s (1,215 k-points) on 16 vCPUs (AMD EPYC)."]}}